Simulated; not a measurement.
{"formula": "BaZnOTe", "space_group": "P6_3mc", "property": "Raman spectrum", "method": {"name": "harmonic modes at Γ, from force constants by displacements in r²SCAN+rVV10, and Born charges and Raman tensors by perturbation theory in r²SCAN, with Placzek's formula for a powder's areas at 532 nm and 300 K, off resonance", "program": "The DFT code, with our own scripts for the modes, their symmetries and their areas", "known_error": "In our tests on 40 insulators, half of 110 measured Raman lines were met within 1.4%, and nine in ten within 7%; the line of largest area was the one that is measured strongest in 8 of 10 crystals (whose spectra we took from memory), and no efficiency was set against a measured one."}, "notes": ["Strongest means of largest area. Widths aren't calculated, and a narrow line may stand taller.", "Only a few kinds of bond are examined in naming a mode's motion, so it may also stretch others.", "Polar modes are given at their transverse frequencies, with only the Raman area that is scattered within about 15 cm⁻¹ of those. Their longitudinal and oblique waves scatter at other frequencies, and are left out of the lines, the total and the shares.", "Stability away from Γ wasn't calculated.", "The values leave out spin–orbit coupling.", "The remaining notes are on the crystal's structure and ground state.", "The gap of an oxide of Zn, Cd, In or tetravalent Sn in r²SCAN+rVV10 is often half the real one.", "With spin–orbit coupling a gap in r²SCAN+rVV10 is usually too narrow, so it needn't be nearer the real one than the gap without."], "caution": "Some of these results are doubtful; see the notes after them.", "structure": {"cell": {"a": 4.306, "c": 12.624}, "sites": [["Ba", "2b", "1/3", "2/3", 0], ["Zn", "2b", "1/3", "2/3", 0.3008], ["O", "2b", "1/3", "2/3", 0.4503], ["Te", "2a", 0, 0, 0.2207]], "relaxed_in": "r²SCAN+rVV10", "starting_structure": "a calculated one from the Open Quantum Materials Database"}, "values": {"lines_allowed_by_symmetry": 10, "strongest_line_cm-1": 284, "strongest_line_percent_of_area": 45, "strongest_line_efficiency_1e-9_per_cm_per_sr": 360, "total_efficiency_1e-9_per_cm_per_sr": 800, "lines": [{"frequency_cm-1": 38, "symmetry": "E2", "area_percent_of_strongest": null, "kinetic_energy_and_motion": "Ba 38%, Te 35%, Zn 23%"}, {"frequency_cm-1": 59, "symmetry": "E2", "area_percent_of_strongest": 11, "kinetic_energy_and_motion": "Ba 54%, Te 34%"}, {"frequency_cm-1": 69, "symmetry": "E1", "area_percent_of_strongest": 8, "kinetic_energy_and_motion": "Ba 53%, Te 32%"}, {"frequency_cm-1": 96, "symmetry": "A1", "area_percent_of_strongest": 24, "kinetic_energy_and_motion": "Ba 53%, Te 46%"}, {"frequency_cm-1": 151, "symmetry": "E1", "area_percent_of_strongest": 7, "kinetic_energy_and_motion": "Zn 69%, Te 31%; stretches Zn–Te"}, {"frequency_cm-1": 152, "symmetry": "E2", "area_percent_of_strongest": 45, "kinetic_energy_and_motion": "Zn 68%, Te 31%; stretches Zn–Te"}, {"frequency_cm-1": 172, "symmetry": "A1", "area_percent_of_strongest": 12, "kinetic_energy_and_motion": "Zn 65%, Te 17%; shifts ZnO groups"}, {"frequency_cm-1": 281, "symmetry": "E1", "area_percent_of_strongest": 14, "kinetic_energy_and_motion": "O 93%; turns ZnO groups"}, {"frequency_cm-1": 284, "symmetry": "E2", "area_percent_of_strongest": 100, "kinetic_energy_and_motion": "O 93%; turns ZnO groups"}, {"frequency_cm-1": 525, "symmetry": "A1", "area_percent_of_strongest": "<1", "kinetic_energy_and_motion": "O 85%; stretches Zn–O"}], "optical_modes_by_where_symmetry_allows_them": {"Raman": "4E2", "Raman and infrared": "3A1 + 3E1", "neither Raman nor infrared": "4B1"}, "mean_electronic_permittivity": 5.72}, "ground_state": {"method": "r²SCAN+rVV10", "program": "dft", "energy_above_hull_meV_per_atom": 48, "magnetic_order": "none"}, "notes_on_the_results": {"notes": ["Its lines under 50 cm⁻¹ aren't counted among the strongest, in the shares or in the efficiencies. They lie close to the laser's own line, and their areas go nearly as the inverse square of an unsure frequency. As calculated, and in percent of the strongest line above 50 cm⁻¹, the area is 3 at 38 cm⁻¹.", "With a least direct gap of only 2.38 eV in r²SCAN+rVV10, the Raman strengths are rough, and in our test a gap of 1.2 eV gave ZnO the wrong strongest line. They grow fast as a gap narrows, so any error in the gap shows in them, and a laser of 2.33 eV that is near the real gap, or above it, gives other strengths, by resonance.", "The remaining notes are on the crystal's structure and ground state.", "The crystal's relaxation began in space group Cmc2_1 with 8 atoms in the primitive cell, and ended within 0.03 Å of the higher symmetry of space group P6_3mc.", "Another structure of this formula, one from Alexandria in space group P6_3mc too but with its atoms arranged differently, lies 14 meV per atom below the crystal."]}, "run_times": {"this_property": ["r²SCAN+rVV10 finite-difference Γ-point phonons with their ground state (8 atoms, 96 k-points): 52 s on 16 vCPUs (Intel Xeon).", "r²SCAN DFPT permittivity and Born charges with their ground state (8 atoms, 96 k-points, 400-point k-mesh for the density and further k-points of its own for the field's response): 63 s on 16 vCPUs (Intel Xeon).", "r²SCAN DFPT Raman tensors and χ⁽²⁾ with their ground state (8 atoms, 72 k-points, 400-point k-mesh for the density and further k-points of its own for the field's response): 5.5 min on 16 vCPUs (Intel Xeon).", "Together these used 2.0 vCPU-hours."]}}